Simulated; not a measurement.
{"formula": "Al2Mo3O12", "space_group": "Pbcn", "property": "point defect", "of": {"defect": "O vacancy", "site": ["O", "8d", 0.2439, 0.1802, 0.4929]}, "method": {"name": "HSE06 supercell at one k-point, with the atoms held where r²SCAN left them after a search in PBEsol, and corrected for its size", "program": "VASP 6.6.1, with our DFT code for the band gap and the permittivities, and pydefect 0.10.1 for the correction", "known_error": "Seven anion vacancies' levels were 0.5 eV from measured ones on average."}, "notes": ["In such a compound of Mo, HSE06's gap may be too wide as well as too narrow, and the levels' depths err with it.", "The remaining notes are on the crystal's structure and ground state.", "In a wide-gap oxide of Ti, V, Nb, Ta, Mo or W, the gap in r²SCAN is typically 0 to 15% below the measured edge of absorption, by our tests."], "caution": "Some of these results are doubtful; see the notes after them.", "structure": {"cell": {"a": 12.541, "b": 9.048, "c": 9.13}, "sites": [["Al", "8d", 0.1195, 0.2502, 0.0356], ["Mo", "4c", 0, 0.5242, 0.25], ["Mo", "8d", 0.1452, 0.1019, 0.3799], ["O", "8d", 0.0208, 0.1796, 0.4239], ["O", "8d", 0.0628, 0.3652, 0.8825], ["O", "8d", 0.0965, 0.4102, 0.1667], ["O", "8d", 0.1401, 0.0906, 0.9069], ["O", "8d", 0.1722, 0.1365, 0.1935], ["O", "8d", 0.2439, 0.1802, 0.4929]], "relaxed_in": "r²SCAN", "starting_structure": "a calculated one from the Materials Project"}, "values": {"host_band_gap_eV": 5.28, "stable_charges": [2, 1, 0], "transition_levels": [{"charges": "+2/+1", "above_valence_band_eV": 2.54, "below_conduction_band_eV": 2.75}, {"charges": "+1/0", "above_valence_band_eV": 4.36, "below_conduction_band_eV": 0.92}]}, "ground_state": {"method": "r²SCAN", "program": "our DFT code", "energy_above_hull_meV_per_atom": 0, "magnetic_order": "none"}, "notes_on_the_results": {"notes": ["Charges from +2 to −2 were calculated, in a supercell of 68 atoms whose images lie 9.0 Å apart. There, at one mean-value k-point, away from Γ, VASP relaxed 17 defect structures with PBEsol, and then, with r²SCAN, the best at each charge that the defect held. A relaxation stops, often at its first step in the second functional, once it is predicted to gain under 4 meV more in the first or 8 meV in the second, and that gain is counted. One that runs out of steps may have up to 50 meV left. The size correction (after Kumagai and Oba) uses a static permittivity of 6.3 to 6.7 by axis. Of three sites it is on the one that is lowest at a charge of +2, by 0.63 and 1.13 eV in PBEsol. Its other charges were started only there, and on another site its levels may differ. Of the six sites that O has, only three were calculated.", "VASP then ran HSE06 on three of the defect's structures and on the perfect cell, with the atoms held. Those are the states that were stable in r²SCAN or might become so, and the hybrid hasn't tested any other charge. The valence-band top is the perfect cell's highest level, moved by r²SCAN's step from its k-point to the true top, and the gap of 5.3 eV is HSE06's by our DFT code.", "As the Fermi level rises through the gap, the defect's charge goes from +2 to +1, then 0. (+2/+1) lies 2.54 eV above the valence-band top and 2.75 eV below the conduction-band bottom. (+1/0) lies 4.36 eV above the valence-band top and 0.92 eV below the conduction-band bottom. No negative state was found to be stable in the gap.", "Counting from the valence-band top, the study from r²SCAN's energies, in the same gap, has (+2/+1) at 2.69 eV; (+1/0) at 4.30 eV.", "At a charge of +2, one O atom nearby moves 3.0 Å, into the empty site (so that the vacancy is then on that atom's site), and then has 1 Mo at 1.76 Å and 1 Al at 1.88 Å. At a charge of +1, with one unpaired electron and 87% of the atoms' spin on one Mo, one O atom nearby moves 2.8 Å, into the empty site (so that the vacancy is then on that atom's site), and then has 1 Mo at 1.77 Å and 1 Al at 1.92 Å. At a charge of 0, one O atom nearby moves 2.8 Å, into the empty site (so that the vacancy is then on that atom's site), and then has 1 Mo at 1.79 Å and 1 Al at 1.90 Å.", "At a charge of 0, HSE06 leaves a force of 1.0 eV/Å, net of any in the perfect cell, on an atom, so that state might gain up to some tenths of an eV by relaxing.", "At a charge of +2, +1 and 0 the vacancy has moved from the site that is named to a neighbouring one, which may be of another kind. Only the nearest neighbours are listed, so longer bonds may be left out."]}, "run_times": {"this_property": ["Our DFT code, r²SCAN single point (68 atoms, 8 k-points): 30 s on 4 vCPUs (Intel Xeon).", "Our DFT code, HSE06 single point with band energies (68 atoms, 4 k-points, bands at 2 k-points): 4.0 min on 32 vCPUs (AMD EPYC).", "Our DFT code, r²SCAN single point with band energies (68 atoms, 24 k-points, bands at 4 k-points): 24 s on 16 vCPUs (AMD EPYC).", "Our DFT code, r²SCAN DFPT Γ-point phonons, permittivity and Born charges with their ground state (68 atoms, 8 k-points, further k-points of its own for the field's response): 5.5 min on 16 vCPUs (AMD EPYC).", "pydefect, finite-size charge corrections, 17 runs: 1 to 3 s each on 4 vCPUs, summing to 41 s.", "Its runs, timed or not, include those on the perfect crystal, and the semilocal search for the defect's structures."]}}